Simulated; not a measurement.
{"material": "amorphous Sn₇₆Zn₁₄In₁₀ oxide", "family": "amorphous oxide semiconductors", "design": {"base": "Sn", "second": "In", "second_percent": 10, "third": "Zn", "third_percent": 14, "fourth": null, "fourth_percent": 0}, "nominal_atomic_percent": {"In": 3.56, "O": 64.41, "Sn": 27.05, "Zn": 4.98}, "method": "The learned potential PET-MAD-S 1.6 cooled 6 melts of about 101 atoms (starting temperature 3400 to 3800 K) at 74 to 84 K/ps, with its pressure corrected to DFT's, to 45% of their starting temperature, and then to 300 K in a few ps. r²SCAN+rVV10 then relaxed each glass's atoms and volume at 0 K. Springs kept the hot anions from pairing. So fast a quench leaves more disorder than a real glass has, and the composition may really crystallise or unmix. VASP then calculated the cells in r²SCAN+rVV10 at one k-point, without spin. A cell counts as relaxed if no force is over 0.15 eV/Å. A learned potential proposes how the ions follow a strain or a field, and directions in which it slides are pinned. That can leave one cell's modulus a fifth too high. The moduli are Voigt's averages, an upper bound. Neighbours are counted within 1.32 times the cation's usual distance to its three nearest anions, and their means are over the cations. The mean bond length averages each kind of bond's median. The formation energy is from the elements' crystals and molecules, whose runs had their own cutoff and k-meshes, with no correction. The electrons' responses are plain r²SCAN's. ε∞ is from our DFT code, by perturbation theory on a 3×3×3 mesh, with the cells as VASP had relaxed them. The ions' part of κ is VASP's, with Born charges from a finite field at one k-point. The spectrum is VASP's, of independent electrons on a 3×3×3 mesh, with the empty bands raised by HSE06's shift. Tauc's line is fitted where α is 30,000 to 200,000 per cm, and no gap is given where it ends well below the cells' lowest transitions. The index is at 633 nm, from our DFT code's ε∞, with that spectrum's dispersion.", "check_against_measurements": {"summary": "Against measurements on dense films and bulk glasses of oxides and oxynitrides, this method's mean error, and its root-mean-square error in a change, were: density 1% low and 5% (45 cases); Young's modulus 18% low and 21% (29 cases); index 1% high and 3% (34 cases); dielectric constant κ 3% low and 37% (76 cases); Tauc gap 13% low and 23% (31 cases, and 1 with no value). Over amorphous materials of all sorts, they were 1% high and 2% for 50 bond lengths, and 1% high and 13% for 53 coordination numbers. No formation energy or thermal conductivity was compared. Those cases had ε∞ from VASP's finite field at one k-point, so the index and κ with our DFT code's ε∞ haven't been compared with measurements.", "properties": {"density": {"bar": "met", "least_change_taken_as_resolved": "12%"}, "Young's modulus": {"bar": "missed, with an error in a change of 21% (23% among films), against a bar of 11% and 64% for predicting no change", "least_change_taken_as_resolved": "26%"}, "refractive index": {"bar": "missed, with an error in a change of 4.1% among films, against a bar of 3.5% and 19% for predicting no change", "least_change_taken_as_resolved": "7%"}, "dielectric constant κ": {"bar": "missed, with an error in a change of 37% (45% among films), against a bar of 15% and 90% for predicting no change", "least_change_taken_as_resolved": "57%"}, "mean bond length": {"bar": "missed, with an error in a change of 2.7% among films, against a bar of 2% and 22% for predicting no change", "least_change_taken_as_resolved": "4%"}, "mean coordination number": {"bar": "missed, with an error in a change of 13% (15% among films), against a bar of 10% and 69% for predicting no change", "least_change_taken_as_resolved": "17%"}}}, "density_g_per_cm3": {"mean": 6.629, "standard_error": 0.045, "cells": 6}, "youngs_modulus_gpa": {"mean": 129.353, "standard_error": 4.126, "cells": 6}, "refractive_index": {"mean": 2.164, "standard_error": 0.018, "cells": 4}, "static_dielectric_constant": {"mean": 15.851, "standard_error": 0.52, "cells": 4}, "mean_coordination": {"mean": 5.712, "standard_error": 0.042, "cells": 6}, "mean_bond_length_angstrom": {"mean": 2.07, "standard_error": 0.003, "cells": 6}, "formation_energy_ev_per_atom": {"mean": -1.74, "standard_error": 0.005, "cells": 6}, "reuss_lower_bound_on_youngs_modulus_gpa": 114.584, "neighbours": {"In": {"O": {"number": 5.727, "median_distance_angstrom": 2.161}}, "O": {"In": {"number": 0.324, "median_distance_angstrom": 2.161}, "Sn": {"number": 2.452, "median_distance_angstrom": 2.063}, "Zn": {"number": 0.38, "median_distance_angstrom": 2.038}}, "Sn": {"O": {"number": 5.853, "median_distance_angstrom": 2.063}}, "Zn": {"O": {"number": 4.933, "median_distance_angstrom": 2.038}}}, "notes_on_the_results": {"remarks": ["HSE06's highest filled and lowest empty levels at Γ, which may be a defect's, lie 2.37, 2.34, 1.90, 2.13 eV apart in the cells. It puts the six levels on each side of the gap 1.14 eV further apart, on average, than r²SCAN does.", "No Tauc gap is given, since the fitted line ends below the cells' lowest transitions.", "The cells' own indices are 2.120, 2.151, 2.206, 2.179, and those cells' mean density is 6.660 g/cm³."]}, "run_times": ["r²SCAN response to a field in our DFT code, 4 runs (99 to 101 atoms): 28 to 31 s each on one H100."]}